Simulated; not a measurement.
{"formula": "TlInSe2", "space_group": "I4/mcm", "property": "the gap in a hybrid that is tuned to an exact condition in this crystal", "method": {"name": "an optimally tuned hybrid, starting from the crystal as relaxed in r²SCAN+rVV10", "program": "Our DFT code; Quantum ESPRESSO 7.5 and the patched development version 8.0dev_s227 for the tuning; Wannier90 4.0.3", "run_in": "an optimally tuned hybrid with spin–orbit coupling", "in_general": "It is a PBE-based variant of Wing et al.'s hybrid (arXiv:2012.03278). Exact exchange has a share 1/ε∞ at long range. At short range it is tuned until removing an electron from a valence Wannier function costs its level's depth. Elements beyond Ni bring spin–orbit coupling. On 16 simple solids' measured cells, ours missed measured gaps by 0.13 eV on average, 0.4 at worst, allowing for omitted zero-point motion. Quantum ESPRESSO gives the energies, Wannier90 the function, pydefect the images' term and our DFT code the bands. Our own scripts find the share and the function's level and spread, and take spin–orbit coupling and off-mesh edges from a simpler hybrid.", "caveats": ["With r²SCAN's permittivity in place of a hybrid's, this version's gaps lay 0.1 eV under the published method's on average in 16 solids, and 0.3 eV under at most."]}, "notes": ["The crystal as relaxed in r²SCAN+rVV10 was calculated, with no atom moved, in a hybrid based on PBE whose share of exact exchange changes smoothly with the distance between electrons, from one value to another, and is half-way at 1.3 Å. That distance, set by a range parameter of 0.2 per bohr, is held fixed. Quantum ESPRESSO and Wannier90 tuned the share, and our DFT code gave the bands.", "None of the solids behind this hybrid's stated error has an element beyond Ba, so its error here may be larger."], "values": {"band_gap_by_the_optimally_tuned_hybrid_in_eV": 1.06, "excess_of_the_least_direct_gap_over_the_band_gap_by_the_optimally_tuned_hybrid_in_eV": 0, "tuned_share_of_exact_exchange_at_short_range_in_%": 26.2, "spread_of_the_Wannier_function_that_it's_tuned_on_in_Å²": 3.31}, "structure": {"cell": {"a": 8.06, "c": 6.859}, "sites": [["Tl", "4a", 0, 0, 0.25], ["In", "4b", 0, 0.5, 0.25], ["Se", "8h", 0.1736, 0.6736, 0]], "relaxed_in": "r²SCAN+rVV10", "starting_structure": "a measured one from the Crystallography Open Database"}, "notes_on_the_results": {"notes": ["At long range the share is 11.9%, the inverse of the electronic permittivity, which by perturbation theory in r²SCAN is 8.44, the mean of the principal values 8.14, 8.14 and 9.03.", "The share at short range was tuned on a Wannier function of the topmost isolated valence bands (7 per formula unit). Of the functions nearest to Se, which make up 72% of the levels near the valence top, it had the highest mean level in a first trial. Its centre is at Se, and its spread is 3.31 Å².", "In exact theory, taking an electron out of the highest filled level costs just that level's depth. A solid's bands are too spread out to show whether a hybrid obeys this, so it is asked of the function. In a cell of 32 atoms, with 0.26 eV added for the hole's periodic images, taking the electron out cost 0.02 eV more than the depth at a share of 25%, and 0.05 eV less than the depth at a share of 29%. A straight line through those gives the tuned share, 26.2%. An error of a tenth in the images' term would move that by 1.4 points.", "Band gap in the tuned hybrid, with spin–orbit coupling: 1.06 eV, direct, at the zone-boundary point k = (1, 0, 0). Without the coupling the band gap is 1.27 eV. Here k is in the reciprocal axes of the conventional cell."]}, "run_times": {"this_calculation": ["Our DFT code, r²SCAN DFPT permittivity and Born charges with their ground state (8 atoms, 5×5×5 k-mesh, 6×6×6 k-mesh for the field's response in a reduced basis): 2.3 min on 16 vCPUs (Intel Xeon).", "pydefect, image-charge correction: 1 s on 4 vCPUs (AMD EPYC).", "Our DFT code, PBE-based global hybrid single point (8 atoms, 4×4×4 k-mesh): 18 s on 16 vCPUs (Intel Xeon).", "Our DFT code, PBE-based global hybrid single point with band energies (8 atoms, 4×4×4 k-mesh, bands at 2 k-points): 23 s on 16 vCPUs (AMD EPYC).", "Our DFT code, range-separated hybrid single point (8 atoms, 4×4×4 k-mesh): 21 s on 16 vCPUs (AMD EPYC).", "Our DFT code, r²SCAN+SOC single point with band energies (8 atoms, 45 k-points, with a search for the band edges over many further k-points): 45 s on 16 vCPUs (AMD EPYC).", "Our DFT code, PBE-based global hybrid+SOC single point (8 atoms, 4×4×4 k-mesh): 3.9 min on 16 vCPUs (Intel Xeon)."]}}